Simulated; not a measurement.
{"material": "amorphous Ta₇₆Si₂₄ oxide", "nominal_atomic_percent": {"O": 70.41, "Si": 7.1, "Ta": 22.49}, "how_its_cells_were_made": "The learned potential PET-MAD-S 1.6 cooled 6 melts of about 98 atoms (starting temperature 4100 to 4300 K) at 90 to 95 K/ps, with its pressure corrected to DFT's, to 45% of their starting temperature, and then to 300 K in a few ps. VASP, in r²SCAN+rVV10 without spin, then relaxed each glass's atoms and volume at 0 K. Springs kept the hot anions from pairing. So fast a quench leaves more disorder than a real glass has, and the composition may really crystallise or unmix.", "cell": "Number 4 of 6. One cell's values scatter about the glass's.", "atoms_in_the_cell": {"O": 69, "Si": 7, "Ta": 22}, "structure": {"method": "A learned potential's quench, last relaxed in r²SCAN+rVV10 by our DFT code.", "cubic_cell_side_angstrom": 11.336, "positions_angstrom": {"O": [[6.66, 10.82, 7.72], [5.19, 8.89, 8.85], [7.31, 4.65, 5.98], [7.61, 2.0, 6.59], [4.71, 10.68, 3.52], [6.47, 1.52, 4.36], [11.18, 4.77, 0.42], [8.72, 0.12, 5.47], [9.64, 2.69, 9.93], [5.11, 5.84, 9.69], [9.22, 2.9, 4.74], [4.6, 3.26, 3.74], [5.0, 1.28, 1.83], [1.15, 5.32, 2.68], [8.25, 7.38, 6.7], [3.82, 1.84, 10.87], [6.09, 8.57, 2.82], [11.14, 7.95, 2.84], [2.43, 6.94, 4.28], [2.11, 7.67, 1.68], [3.64, 5.62, 2.29], [9.78, 0.63, 7.89], [5.83, 0.05, 10.56], [10.51, 6.1, 6.61], [10.28, 3.47, 7.18], [2.0, 9.52, 4.12], [6.11, 3.08, 10.03], [7.04, 8.65, 10.8], [2.9, 10.09, 6.5], [11.23, 10.85, 3.35], [7.88, 7.05, 4.22], [8.89, 0.96, 2.81], [10.19, 5.3, 9.1], [2.53, 10.09, 1.56], [8.36, 7.35, 1.43], [6.71, 10.0, 4.96], [2.83, 10.27, 10.3], [9.79, 5.61, 3.01], [4.79, 8.69, 0.57], [7.49, 1.64, 0.7], [3.83, 3.79, 7.57], [4.78, 0.6, 5.9], [8.43, 10.46, 9.56], [1.69, 2.12, 8.85], [11.05, 10.68, 9.76], [4.55, 8.46, 5.03], [5.62, 6.71, 7.2], [1.17, 0.84, 11.24], [10.0, 9.31, 7.81], [9.48, 3.18, 1.34], [7.14, 4.06, 3.12], [1.12, 4.75, 7.86], [11.13, 1.22, 5.52], [3.03, 7.52, 10.06], [5.97, 6.11, 1.12], [9.71, 8.84, 4.84], [8.71, 9.5, 2.65], [2.69, 1.26, 3.66], [3.06, 7.37, 7.22], [5.57, 5.89, 4.31], [3.7, 0.46, 8.36], [7.91, 5.06, 10.8], [0.07, 9.86, 0.84], [2.36, 1.41, 6.32], [9.93, 0.66, 0.48], [1.59, 3.59, 5.43], [5.41, 3.7, 1.0], [0.26, 2.76, 3.11], [0.7, 8.25, 6.17]], "Si": [[11.22, 11.19, 11.3], [10.86, 4.94, 7.67], [5.46, 9.37, 4.1], [2.32, 6.43, 2.76], [9.81, 10.6, 8.76], [8.98, 1.63, 1.32], [3.41, 0.23, 6.8]], "Ta": [[4.28, 7.27, 8.59], [4.58, 1.22, 3.61], [6.84, 6.46, 5.83], [6.75, 0.24, 6.05], [9.61, 1.85, 6.5], [10.16, 8.01, 6.47], [7.44, 3.21, 4.73], [2.55, 8.39, 5.58], [9.43, 10.75, 3.78], [6.58, 10.05, 9.56], [10.94, 4.38, 2.24], [6.08, 4.78, 10.84], [1.21, 2.03, 4.56], [9.27, 7.55, 3.08], [1.03, 9.42, 2.52], [2.2, 3.25, 7.36], [6.56, 7.9, 1.14], [9.68, 4.28, 10.61], [5.24, 4.78, 2.87], [3.04, 8.84, 0.16], [2.6, 0.86, 9.95], [5.7, 1.82, 0.12]]}}, "density": {"method": "The volume that VASP's r²SCAN+rVV10 gave after the learned potential's quench.", "known_error": "It was 4% from the measured density (root mean square) in 45 oxide glasses and dense films.", "g_per_cm3": 6.02}, "thermal_conductivity": {"method": "Calculated by the harmonic theory of Allen and Feldman, in r²SCAN+rVV10 without spin, by our plane-wave PAW DFT code. That relaxed the cell's atoms again at its volume, to 0.003 eV/Å, and found its force constants by perturbation theory, at 500 eV and Γ. They were interpolated to 4×4×4 wavevectors, with the long-ranged forces of the Born charges. A mode's diffusivity sums its couplings to the others by the heat flux, and we gave that sum's delta function a Gaussian's standard deviation of 1.2 meV, which is four spacings of the lower half of the modes. The modes have Bose–Einstein statistics, and the structure is frozen at every temperature. Anharmonicity, the long free paths of sound waves, any electrons' heat and a film's interfaces are left out.", "known_error": "It usually reads low, and it failed its check on films. For about 55 bulk oxide glasses at room temperature, it gave a median 0.8 of the measured value, and 0.65 to 1.1 for eight in ten. About a quarter of those were measured as diffusivities, which we multiplied by our own heat capacities. For 19 oxide and nitride films the median was 0.8 too, but that range was 0.5 to 1.6, and it predicted the changes between one laboratory's films no better than assuming none. In–Zn and In–Ga–Zn oxides read 0.45 to 0.75, and no oxide of Hf or Zr could be checked. Other temperatures are nearly unchecked, and the cold values can be much lower still, as Si₃N₄'s was at 100 K.", "cautions": ["Some of these results are doubtful; see the notes after them."], "at_300_k_w_per_m_k": 0.601, "along_x_y_and_z_at_300_k_w_per_m_k": [0.656, 0.553, 0.593], "by_temperature_w_per_m_k": {"100 K": 0.328, "150 K": 0.432, "200 K": 0.504, "250 K": 0.558, "300 K": 0.601, "400 K": 0.66, "500 K": 0.698, "600 K": 0.722}, "notes_on_the_results": {"cautions": ["In this cell, some interpolated modes away from Γ are imaginary, and are left out."]}}, "dielectric_response": {"method": "Perturbation theory in r²SCAN+rVV10 by our DFT code, on a shifted 2×2×2 mesh, with the ions' part from the harmonic modes at Γ. One soft mode can dominate that part in a cell.", "known_error": "These weren't themselves checked against measurements. In 356 oxide cells both constants were a median 2% above those of a method in VASP, whose static constant erred by about 25% against measured oxides. That one was 1.6 to 1.8 times too high for five of nine films with much La or Zr, and only 0.4 to 0.6 of the four highest measured constants, those of Nb₂O₅, SrTa₂O₆, LaLuO₃ and a bismuth borate.", "electronic_dielectric_constant": 3.58, "static_dielectric_constant": 13.3, "mean_born_charges_e": {"O": -2.29, "Si": 4.08, "Ta": 5.89}}, "run_times": ["r²SCAN+rVV10 relaxation, perturbation theory with a field and Allen–Feldman sums in our DFT code (98 atoms): 499 s on 16 vCPUs (AMD EPYC)."]}